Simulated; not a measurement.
{"formula": "Ba2PaPuO6", "space_group": "P2_1/c", "property": "altermagnetism and spin splitting", "method": {"name": "r²SCAN+U (U = 1 eV on Pu)", "program": "dft", "known_error": "Its classing of a given order agreed with a second analysis for all 137 antiferromagnets in our tests, and r²SCAN overstated the largest splitting by 40% in the one metal that we set against photoemission (Yang et al., arXiv:2405.12575)."}, "notes": ["These values belong to the calculated collinear order, which may well not be the real one, and another order would have others.", "The remaining notes are on the crystal's structure and ground state.", "Few compounds of Pa have been made, so a missing competing phase is likelier than usual.", "The moments on plutonium are the spins alone, without the orbital moment, which opposes the spin and is usually as large or larger. The real moments on plutonium, and their order, may be quite different, or they may vanish. With five 5f electrons plutonium's real moment is about 1 μB at most, and with six it is zero, so a larger spin here doesn't mean a larger real moment.", "With spin–orbit coupling a gap in r²SCAN+U is usually too narrow, so it needn't be nearer the real one than the gap without.", "r²SCAN+U can choose the wrong magnetic order, or give one to a crystal that really has none."], "caution": "Some of these results are doubtful; see the notes after them.", "structure": {"cell": {"a": 6.269, "b": 6.268, "c": 10.858, "beta": 125.21}, "sites": [["Ba", "4e", 0.2414, 0.0254, 0.7506], ["Pa", "2a", 0, 0, 0], ["Pu", "2d", 0.5, 0, 0.5], ["O", "4e", 0.1629, 0.229, 0.4511], ["O", "4e", 0.2261, 0.7123, 0.4564], ["O", "4e", 0.3235, 0.0235, 0.2381]], "relaxed_in": "r²SCAN+U (U = 1 eV on Pu)", "starting_structure": "a guess, made by putting other elements into another crystal's structure, and relaxing or resizing it with learned potentials"}, "values": {"is_altermagnet": true, "largest_spin_moment_within_a_sphere_μB": 4.38, "wave_type": "d", "mean_splitting_in_the_top_1_eV_of_filled_states_eV": 0.003, "mean_splitting_in_the_bottom_1_eV_of_empty_states_eV": 0.008, "largest_splitting_in_those_filled_states_eV": 0.012, "is_clearly_below_other_sorts_of_order": false, "best_other_order_less_best_altermagnet_meV_per_magnetic_atom": null}, "ground_state": {"method": "r²SCAN+U", "program": "dft", "energy_above_hull_meV_per_atom": 0, "magnetic_order": "antiferromagnetic", "kind_of_order_is_decided_in_this_method": false}, "notes_on_the_results": {"notes": ["In the calculated order, spins are opposed in 2/3 of the Pu–Pu pairs at 6.27 Å and in none at 8.87 Å. The real crystal's pattern can be another.", "It is an altermagnet, of d-wave type. No translation or inversion takes one spin's atoms to the other's, but a twofold screw rotation does. So the two spins' bands are split, with a sign that changes across two surfaces through Γ. Of the orders that were searched, the best that isn't an altermagnet came out no higher than it. That compares the best order of each sort on the structure and k-points of the search's rougher runs, and so leaves out what each gains by relaxing. An order that alternates from cell to cell is no altermagnet. For each of the 7 distinct ways to double the cell, the one that is most like this order was also run, with no atom moved from this order's own relaxed structure. The lowest of those, which alternates across the (010) planes, lies within 0.5 meV per Pu of it, which is too close to rank.", "The splittings leave out spin–orbit coupling, and are between each band and the same band of the other spin at its k-point. A mean splitting is over a mesh of 251 k-points that is skewed to keep off the planes where symmetry allows no splitting. The largest splitting found in the top 1 eV of the filled states is 0.012 eV, between −0.74 and −0.73 eV from the valence top, at a point near k = (0.23, 0.25, 0.16). Bands are paired in order of energy, which understates a splitting where they cross. Here k is in the reciprocal axes of the conventional cell.", "The remaining notes are on the crystal's structure and ground state.", "The magnetic order is undecided, since the lowest states are too close to rank with confidence."]}, "run_times": {"this_property": ["r²SCAN+U single point with band energies (20 atoms, 120 k-points, bands at 125 k-points, spin-polarised): 3.8 min on 16 vCPUs (Intel Xeon).", "r²SCAN+U single point, 8 runs (spin-polarised): from 42 s (20 atoms, 64 k-points) to 5.8 min (40 atoms, 32 k-points) on 16 vCPUs, summing to 21 min.", "Together these used 6.7 vCPU-hours."]}}